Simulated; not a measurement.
{"formula": "Cs4KMg3F12", "space_group": "Im-3m", "property": "a calculation that gave no result", "of": {"calculation": "magnetocrystalline anisotropy", "settings": {"functional": "r2SCAN", "self-consistent": false}}, "method": {"name": "magnetocrystalline anisotropy, for the crystal as relaxed in r²SCAN", "program": "dft"}, "notes": ["The remaining notes are on the crystal's structure and ground state.", "Without a U, r²SCAN can turn an insulating oxide or halide with moments into a metal.", "r²SCAN can give a metal moments that are too large, or that the real one lacks, and can choose the wrong order."], "caution": "The crystal's structure or ground state is in some doubt; see the notes after the results.", "structure": {"cell": {"a": 8.73}, "sites": [["Cs", "8c", 0.25, 0.25, 0.25], ["K", "2a", 0, 0, 0], ["Mg", "6b", 0, 0.5, 0.5], ["F", "12d", 0.25, 0, 0.5], ["F", "12e", 0.2848, 0, 0]], "relaxed_in": "r²SCAN", "starting_structure": "a calculated one from the Alexandria database"}, "ground_state": {"method": "r²SCAN", "program": "dft", "energy_above_hull_meV_per_atom": 71, "magnetic_order": "ferromagnetic", "kind_of_order_is_decided_in_this_method": false}, "notes_on_the_results": {"notes": ["No orbital moments are given, since in r²SCAN the moments shrink to 0.09 μB or less, from 0.09 in the ground state. By its cubic symmetry the crystal has no anisotropy of second order.", "The remaining notes are on the crystal's structure and ground state.", "The magnetic order is undecided, since the lowest states are too close to rank with confidence.", "The ground state's Fermi level lies less than 0.1 eV below a gap of about 8.2 eV, with 1 hole between them for every 20 atoms. A functional without exact exchange, or a high symmetry, can spread out a carrier that the real crystal traps."]}, "run_times": {"this_calculation": ["r²SCAN single point with force-theorem magnetic anisotropy (20 atoms, 5×5×5 k-mesh, spin-polarised): 34 s on 16 vCPUs (Intel Xeon)."]}}